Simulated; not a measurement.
{"formula": "CsRbCd2Sb2", "space_group": "P-3m1", "property": "effective masses", "method": {"name": "r²SCAN+rVV10 without spin–orbit coupling or phonons, as the bare bands' conductivity masses, averaged over each edge's carriers at 300 K", "program": "The DFT code and BoltzTraP2 26.3.1", "known_error": "In our tests against HSE06 with spin–orbit coupling, r²SCAN's mean masses were 8% off for the electrons of 12 semiconductors and 13% off for the holes of nine, which were mostly too light."}, "notes": ["A carrier's mass is the harmonic mean over directions.", "The distance to the next band is the least at one k-point, among the states within 0.1 eV of the edge.", "Spin–orbit coupling on its heavy atoms can change the masses markedly.", "Spin–orbit coupling splits a degenerate valence top, and can make the holes' density-of-states mass lighter.", "The remaining notes are on the crystal's structure and ground state.", "The ground state's two gaps alone don't show whether spin–orbit coupling has inverted the bands.", "With spin–orbit coupling a gap in r²SCAN+rVV10 is usually too narrow, unless the bands are inverted, so it needn't be nearer the real one than the gap without."], "caution": "The crystal's structure or ground state is in some doubt; see the notes after the results.", "values": {"electron_mass_mₑ": 0.053, "electron_masses_by_direction_mₑ": {"in the ab plane": 0.036, "along c": 0.67}, "electron_density_of_states_mass_mₑ": 0.085, "effective_density_of_conduction_states_at_300_K_per_cm3": 6.2e+17, "conduction_bottom_at": "Γ", "distance_to_the_next_conduction_band_eV": 0.11, "hole_mass_mₑ": 0.33, "hole_masses_by_direction_mₑ": {"in the ab plane": 0.22, "along c": 4.0}, "hole_density_of_states_mass_mₑ": 0.85, "effective_density_of_valence_states_at_300_K_per_cm3": 2e+19, "valence_top_at": "Γ", "distance_to_the_next_valence_band_eV": 0.0}, "structure": {"cell": {"a": 4.839, "c": 11.241}, "sites": [["Cs", "1a", 0, 0, 0], ["Rb", "1b", 0, 0, 0.5], ["Cd", "2d", "1/3", "2/3", 0.2628], ["Sb", "2d", "1/3", "2/3", 0.7405]], "relaxed_in": "r²SCAN+rVV10", "starting_structure": "a calculated one from the Open Quantum Materials Database"}, "ground_state": {"method": "r²SCAN+rVV10", "program": "dft", "energy_above_hull_meV_per_atom": 15, "magnetic_order": "none"}, "notes_on_the_results": {"notes": ["Two bands meet at the valence top, to within 5 meV.", "The remaining notes are on the crystal's structure and ground state.", "In r²SCAN+rVV10, a gap as narrow as this crystal's is often half the real one, or less."]}, "run_times": {"this_property": ["r²SCAN+rVV10 single point with band energies, 2 runs (6 atoms, 144 k-points): 14 s (bands at 31 k-points) and 24 s (bands at 66 k-points) on 4 vCPUs (Intel Xeon).", "r²SCAN+rVV10 single point with band energies, 4 runs (6 atoms, 144 k-points): from 7 s (bands at 107 k-points) to 14 s (bands at 320 k-points) on 16 vCPUs (Intel Xeon), summing to 43 s.", "BoltzTraP2, band interpolation and Boltzmann transport (6 atoms, 6 bands, 275 irreducible k-points): 9 s on 4 vCPUs (AMD EPYC).", "Together these used 15 vCPU-minutes."]}}